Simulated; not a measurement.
{"formula": "Mg4Ag2Zn", "space_group": "R-3m", "property": "orbital make-up of the electronic states", "method": {"name": "r²SCAN, with Löwdin's projections of the states", "program": "our DFT code", "known_error": "In our tests on 61 crystals, our DFT code and VASP agreed within 0.05 eV on a centre and 1 point on a share nine times in ten, but another choice of orbitals often changes a share by 10 to 60% of itself, and typically moves a centre by 0.1 eV, or by 0.3 for an early metal's d and 0.7 for a metal's p."}, "notes": ["Our DFT code projects the states on free atoms' orbitals, made orthogonal by Löwdin's method, and our own script averages over energy, so counts and shares are approximate.", "A shell's centre is the mean energy of the middle 80% of its filled states, over all its element's atoms, and its marks are the means around their 10% and 90% points. Its count includes its share of the bonds, so a formally empty shell has one too.", "In our tests against measurement (in arXiv:1505.05245 and arXiv:2007.11150), r²SCAN put the d states of Zn and Cd 1.6 to 3.2 eV too high.", "Energies are from the Fermi level, and states are counted down to −12 eV, or −17 for Zn 3d. A shell may have gaps between its marks, so its centre is a mean and needn't be a level. Weight in a distant band can pull a mark far out, and the centre too.", "Densities of states are of both spins, and are converged to about 5%, except beside narrow peaks and in dips. Those at the Fermi level are averaged over about 0.1 eV, so beside a steep edge they take in its tail."], "caution": "Some of these results are doubtful; see the notes after them.", "values": {"filled_shells": {"Ag 4d": {"electrons_per_atom": 9.9, "centre_eV": -5.56, "lower_mark_eV": -5.9, "upper_mark_eV": -5.1}, "Zn 3d": {"electrons_per_atom": 10.0, "centre_eV": -7.7, "lower_mark_eV": -7.7, "upper_mark_eV": -7.6}}, "states_at_the_fermi_level_per_eV_per_atom": 0.29, "mean_states_per_eV_per_atom_in_ranges_from_the_fermi_level": {"−1.5 to 0 eV": 0.32, "−0.3 to 0 eV": 0.28, "0 to 0.3 eV": 0.29, "0 to 1.5 eV": 0.31}, "shares_at_the_fermi_level_percent": {"Ag 4d": 2, "the rest": 98}, "states_at_the_fermi_level_per_eV_per_atom_of_its_element": {"Ag 4d": 0.02, "Zn 3d": 0.004}}, "structure": {"cell": {"a": 4.619, "c": 22.3}, "sites": [["Mg", "6c", 0, 0, 0.1283], ["Mg", "6c", 0, 0, 0.38], ["Ag", "6c", 0, 0, 0.2538], ["Zn", "3a", 0, 0, 0]], "relaxed_in": "r²SCAN", "starting_structure": "a calculated one from the Alexandria database"}, "ground_state": {"method": "r²SCAN", "program": "our DFT code", "energy_above_hull_meV_per_atom": 65, "magnetic_order": "none"}, "notes_on_the_results": {"notes": ["Within 1.5 eV of the Fermi level the density of states, per eV and atom and averaged over about 0.1 eV, is highest (0.37) at −0.85 eV. Within 1.5 eV of the Fermi level it is lowest (0.27) at +1.10 eV.", "The rest of the states lies in shells that aren't named, such as most elements' outer s, or in no orbital, as between the atoms. At the Fermi level it is so large that the named shells are a poor description. Most metals' empty p shells aren't projected on, so their neighbours' counts and shares take in part of that weight."]}, "run_times": {"this_property": ["Our DFT code, r²SCAN single point with density of states (7 atoms, 9×9×9 k-mesh, 17×17×17 k-mesh for the density of states): 22 s on 16 vCPUs (AMD EPYC)."]}}